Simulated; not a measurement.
{"formula": "Ca3BN3", "space_group": "P4/mmm", "property": "thermal expansion", "method": {"name": "the quasi-harmonic approximation to first order (Grüneisen's relation), by finite displacements in r²SCAN", "program": "The DFT code for the forces and stresses, with our own scripts for the phonons and their sums", "known_error": "In our test of r²SCAN on 31 insulators without moments, mostly simple and all bonded in three dimensions, the mean coefficient near 300 K was typically 9% from the measured one, and nine in ten were within 20%, while the seven whose axes were compared, all uniaxial, were typically 1 × 10⁻⁶/K off along an axis and 4 at worst, which a crystal that expands more may exceed."}, "notes": ["The phonons are frozen waves at 4 special wavevectors, in supercells of up to 28 atoms, with the crystal pulled and pushed by up to 0.8%.", "The modes and the stiffness are kept as at 0 K, so above 300 K a real crystal's coefficient usually rises further than these do.", "The full quasi-harmonic approximation, which lets the crystal soften as it swells, tends to overshoot in insulators. Here the full approximation takes each frequency as a straight line in the strain. In our test on seven cubic crystals, a fifth to a third of its rise over the first-order value came from that simplification.", "The listed modes are at the volume of 0 K, and their Grüneisen parameters are for pressure from all sides. A single mode's is less sure than a group's, above all at a low frequency.", "Left out are defects, melting and other changes of phase, and any anharmonicity beyond the modes' shift with strain.", "A mean coefficient is over the directions, and at one temperature unless a range is named. The bulk moduli are Reuss's bound. Those at 0 and 300 K are the static lattice's at those temperatures' volumes, so they have only the softening that comes from swelling. The modes are grouped by frequency, and their Grüneisen parameters are weighted by heat capacity. Those, the thermal pressures and any compliances are at the volume of 0 K with zero-point motion, and the mean coefficient is the thermal pressure over three times the modulus there.", "Wavevectors q are in the reciprocal axes of the conventional cell."], "caution": "Some of these results are doubtful; see the notes after them.", "structure": {"cell": {"a": 3.548, "c": 8.108}, "sites": [["Ca", "1a", 0, 0, 0], ["Ca", "2h", 0.5, 0.5, 0.2771], ["B", "1b", 0, 0, 0.5], ["N", "1c", 0.5, 0.5, 0], ["N", "2g", 0, 0, 0.334]], "relaxed_in": "r²SCAN", "starting_structure": "a measured one from the Crystallography Open Database"}, "values": {"mean_linear_expansion_at_300_K_1e-6_per_K": 12.1, "expansion_by_axis_at_300_K_1e-6_per_K": {"a": 13.8, "b": 13.8, "c": 8.6}, "thermal_pressure_by_axis_at_300_K_MPa_per_K": {"a": 3.3, "b": 3.3, "c": 2.7}, "compliances_at_0_K_per_TPa": {"S11 + S12": 5.63, "S13": -1.75, "S33": 7.53}, "mean_linear_expansion_by_temperature_1e-6_per_K": {"100 K": 5.8, "200 K": 10.4, "300 K": 12.1, "400 K": 12.8, "500 K": 13.2, "700 K": 13.6, "1000 K": 13.8, "1300 K": null}, "mean_linear_expansion_from_300_to_1000_K_1e-6_per_K": 13.4, "fully_quasi_harmonic_expansion_at_300_K_1e-6_per_K": 12.8, "mean_gruneisen_parameter_at_300_K": 1.43, "mean_frequency_by_third_of_the_modes_cm-1": {"lowest": 166, "middle": 273, "highest": 751}, "gruneisen_parameter_by_third_of_the_modes": {"lowest": 1.5, "middle": 1.8, "highest": 0.7}, "part_of_mean_expansion_by_third_of_the_modes_1e-6_per_K": {"lowest": 5.2, "middle": 5.6, "highest": 1.3}, "thermal_pressure_at_300_K_MPa_per_K": 3.1, "zero_point_swelling_percent_of_volume": 0.85, "volume_at_300_K_Å3_per_atom": 14.8, "density_at_300_K_g_per_cm3": 2.77, "static_bulk_modulus_GPa": 88, "bulk_modulus_at_0_K_GPa": 85, "bulk_modulus_at_300_K_GPa": 83, "heat_capacity_at_constant_pressure_at_300_K_J_per_K_mol_atoms": 19.3, "specific_heat_at_300_K_J_per_g_K": 0.781, "calculated_wavevectors": [{"at": "q = (1/4, 0, 0)", "percent_of_zone": 25.0, "modes_as_cm-1_and_gruneisen_parameter": [[79, -0.1], [100, 2.8], [136, 1.2], [144, 3.0], [171, 1.41], [186, 0.94], [214, 1.65], [225, 1.21], [246, 2.53], [249, 2.71], [250, 2.66], [263, 0.33], [305, 0.85], [310, 1.85], [329, 1.55], [466, 1.01], [530, 0.89], [608, 0.14], [622, 0.22], [1035, 0.34], [1691, 0.38]]}, {"at": "q = (1/4, 0, 1/2)", "percent_of_zone": 25.0, "modes_as_cm-1_and_gruneisen_parameter": [[102, 2.4], [108, 2.0], [132, 1.4], [142, 1.5], [184, 1.85], [187, 0.95], [216, 0.7], [221, 1.32], [244, 1.05], [246, 2.43], [248, 2.81], [251, 2.61], [283, 0.84], [319, 1.83], [327, 1.58], [441, 1.05], [561, 0.69], [608, 0.14], [629, 0.35], [1034, 0.34], [1704, 0.38]]}, {"at": "q = (1/2, 1/4, 0)", "percent_of_zone": 25.0, "modes_as_cm-1_and_gruneisen_parameter": [[141, 3.9], [148, -0.6], [177, 1.51], [186, 0.76], [192, 1.65], [202, 1.64], [236, 1.89], [254, 1.22], [263, 0.98], [271, 2.67], [281, 1.51], [285, 1.86], [307, 1.79], [327, 1.56], [365, 0.71], [422, 0.91], [502, 0.93], [614, 0.14], [621, 0.16], [1032, 0.35], [1663, 0.39]]}, {"at": "q = (1/2, 1/4, 1/2)", "percent_of_zone": 25.0, "modes_as_cm-1_and_gruneisen_parameter": [[163, 1.8], [163, -0.5], [165, 1.4], [175, 1.69], [189, 1.98], [208, 1.43], [220, 1.59], [248, 1.95], [265, 1.69], [273, 1.91], [285, 1.83], [287, 1.46], [309, 1.88], [323, 1.36], [374, 0.8], [421, 0.92], [505, 0.91], [614, 0.15], [623, 0.19], [1032, 0.34], [1664, 0.39]]}]}, "measured": ["Measured: volume 14.78 Å³/atom (diffraction)."], "ground_state": {"method": "r²SCAN", "program": "dft", "energy_above_hull_meV_per_atom": 0, "magnetic_order": "none"}, "notes_on_the_results": {"notes": ["As a check, a set that samples the zone more coarsely (2 special wavevectors, in supercells of up to 28 atoms) gives a mean coefficient of 11.5 × 10⁻⁶/K and a mean Grüneisen parameter of 1.37, both at 300 K. Along an axis the two sets' coefficients differ by up to 0.8 × 10⁻⁶/K. Both sets were chosen by the learned potentials PET-OMAD and PET-MAD, which give 14.3 and 12.3 × 10⁻⁶/K for the mean coefficient at 300 K, on structures that the potentials relaxed and DFT didn't.", "By 1300 K its length along an axis has changed by over 1.7%, beyond which this first-order theory isn't trusted. At face value, and if the crystal stays solid, its mean coefficient is 13.9 × 10⁻⁶/K at 1300 K, which isn't counted as a result.", "In the coarser set of wavevectors, the Grüneisen parameters of the groups of modes differ by up to 0.09, and their mean frequencies by up to 3%.", "Modes with a negative Grüneisen parameter cancel 1% of what the rest adds to the mean coefficient. In the coarser set that share is 0%.", "In DFT the crystal has no imaginary mode at the wavevectors that were calculated for these numbers, near the volume that zero-point motion gives it. It is stable throughout the zone in the learned potentials PET-OMAD and PET-MAD, on structures that the potentials relaxed and DFT didn't. But in the learned potential PET-OMat, which relaxes the structure in place of DFT, the crystal has an imaginary mode of 93i cm⁻¹ at rest or under a slight strain. None of the distortions that DFT tried, which a separate search in learned potentials chose and which were frozen in with nothing relaxed, lowers its energy by as much as 0.3 meV per atom. If it has a very soft mode after all, so few wavevectors miss what that adds.", "A separate calculation of its harmonic spectrum, by frozen waves, found no imaginary mode at its own wavevectors.", "The remaining notes are on the crystal's structure and ground state.", "At its size, the gap in r²SCAN is typically 20 to 40% too narrow, by our tests, and can be under half the real one."]}, "run_times": {"this_property": ["The learned potential PET-OMAD, relaxation, and quasi-harmonic phonons in supercells (7-atom unit cell): 2.3 min on 4 vCPUs (AMD EPYC).", "The learned potential PET-MAD, relaxation, and quasi-harmonic phonons in supercells (7-atom unit cell): 3.1 min on 4 vCPUs (AMD EPYC).", "The learned potential PET-OMat, relaxation, and quasi-harmonic phonons in supercells (7-atom unit cell): 2.2 min on 4 vCPUs (AMD EPYC).", "The learned potential PET-MAD, search for soft phonons and shears in small supercells, with nothing relaxed (7-atom unit cell, 11 irreducible q-points): 57 s on 4 vCPUs (AMD EPYC).", "The learned potential PET-OMat, search for soft phonons and shears in small supercells, with nothing relaxed (7-atom unit cell, 11 irreducible q-points): 46 s on 4 vCPUs (AMD EPYC).", "r²SCAN single point, 4 runs: from 7 s (7 atoms, 384 k-points) to 21 s (14 atoms, 256 k-points) on 4 vCPUs, summing to 47 s.", "r²SCAN single point, 17 runs: from 6 s (7 atoms, 486 k-points) to 36 s (21 atoms, 128 k-points) on 4 vCPUs (AMD EPYC), summing to 2.8 min.", "r²SCAN single point, 88 runs (28 atoms): from 21 s (120 k-points) to 41 s (144 k-points) on 16 vCPUs (AMD EPYC), summing to 42 min.", "Together these used 12 vCPU-hours."]}}